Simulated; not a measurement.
{"formula": "Rh2S3", "space_group": "Pbcn", "property": "the gap in a hybrid that is tuned to an exact condition in this crystal", "method": {"name": "an optimally tuned hybrid, starting from the crystal as relaxed in r²SCAN", "program": "Our DFT code; Quantum ESPRESSO 7.5 and the patched development version 8.0dev_s227 for the tuning; Wannier90 4.0.3", "run_in": "an optimally tuned hybrid with spin–orbit coupling", "in_general": "It is a PBE-based variant of Wing et al.'s hybrid (arXiv:2012.03278). Exact exchange has a share 1/ε∞ at long range. At short range it is tuned until removing an electron from a valence Wannier function costs its level's depth. Elements beyond Ni bring spin–orbit coupling. On 16 simple solids' measured cells, ours missed measured gaps by 0.13 eV on average, 0.4 at worst, allowing for omitted zero-point motion. Quantum ESPRESSO gives the energies, Wannier90 the function, pydefect the images' term and our DFT code the bands. Our own scripts find the share and the function's level and spread, and take spin–orbit coupling and off-mesh edges from a simpler hybrid.", "caveats": ["With r²SCAN's permittivity in place of a hybrid's, this version's gaps lay 0.1 eV under the published method's on average in 16 solids, and 0.3 eV under at most."]}, "notes": ["The crystal as relaxed in r²SCAN was calculated, with no atom moved, in a hybrid based on PBE whose share of exact exchange changes smoothly with the distance between electrons, from one value to another, and is half-way at 1.3 Å. That distance, set by a range parameter of 0.2 per bohr, is held fixed. Quantum ESPRESSO and Wannier90 tuned the share, and our DFT code gave the bands."], "structure": {"cell": {"a": 8.513, "b": 6.005, "c": 6.163}, "sites": [["Rh", "8d", 0.1064, 0.2487, 0.0327], ["S", "4c", 0, 0.548, 0.25], ["S", "8d", 0.1515, 0.1092, 0.3935]], "relaxed_in": "r²SCAN", "starting_structure": "a measured one from the Crystallography Open Database"}, "values": {"band_gap_by_the_optimally_tuned_hybrid_in_eV": 0.75, "excess_of_the_least_direct_gap_over_the_band_gap_by_the_optimally_tuned_hybrid_in_eV": 0, "tuned_share_of_exact_exchange_at_short_range_in_%": 14.3, "spread_of_the_Wannier_function_that_it's_tuned_on_in_Å²": 2.76}, "notes_on_the_results": {"notes": ["At long range the share is 4.9%, the inverse of the electronic permittivity, which by perturbation theory in r²SCAN is 20.6, the mean of the principal values 19.5, 20.7 and 21.5.", "The share at short range was tuned on a Wannier function of the topmost isolated valence bands (15 per formula unit). Of the functions nearest to S, which make up 68% of the levels near the valence top, it had the highest mean level in a first trial. Its centre is 0.40 Å from S, and its spread is 2.76 Å². The functions nearest to Rh make up 32%, and tuning on one of them could move the gap by a few tenths of an eV or more.", "In exact theory, taking an electron out of the highest filled level costs just that level's depth. A solid's bands are too spread out to show whether a hybrid obeys this, so it is asked of the function. In a cell of 80 atoms, with 0.09 eV added for the hole's periodic images, taking the electron out cost 0.01 eV more than the depth at a share of 14%, and 0.14 eV less than the depth at a share of 22%. A straight line through those gives the tuned share, 14.3%. An error of a tenth in the images' term would move that by 0.5 points.", "Band gap in the tuned hybrid, with spin–orbit coupling: 0.75 eV, direct, at Γ. Without the coupling the band gap is 0.76 eV. The change that the coupling makes was found on a coarser k-mesh."]}, "run_times": {"this_calculation": ["Our DFT code, r²SCAN DFPT permittivity and Born charges with their ground state (20 atoms, 108 k-points, 384-point k-mesh for the field's response in a reduced basis): 12 min on 16 vCPUs (Intel Xeon).", "pydefect, image-charge correction: 2 s on 4 vCPUs (AMD EPYC).", "Our DFT code, PBE-based global hybrid single point, 4 runs (20 atoms): from 22 s (3×3×3 k-mesh) to 2.6 min (64 k-points) on 16 vCPUs (AMD EPYC), summing to 5.6 min.", "Our DFT code, PBE-based global hybrid single point with band energies, 2 runs (20 atoms): 72 s (3×3×3 k-mesh, bands at 5 k-points) and 2.4 min (64 k-points, bands at 1 k-point) on 16 vCPUs (AMD EPYC).", "Our DFT code, range-separated hybrid single point, 2 runs (20 atoms): 26 s (3×3×3 k-mesh) and 1.8 min (64 k-points) on 16 vCPUs (AMD EPYC).", "Our DFT code, r²SCAN+SOC single point with band energies (20 atoms, 36 k-points, with a search for the band edges over many further k-points): 14 min on 16 vCPUs (Intel Xeon).", "Our DFT code, PBE-based global hybrid+SOC single point (20 atoms, 3×3×3 k-mesh): 5.4 min on 16 vCPUs (AMD EPYC).", "Our DFT code, PBE-based global hybrid+SOC single point with band energies (20 atoms, 3×3×3 k-mesh, bands at 1 k-point): 5.9 min on 16 vCPUs (Intel Xeon)."]}}